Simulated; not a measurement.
{"formula": "La4Fe3In16", "space_group": "P4/mmm", "property": "Bader charges", "method": {"name": "r²SCAN, with Bader's analysis of the density", "program": "our DFT code", "known_error": "In our tests on over 100 crystals, our DFT code's and VASP's mean charges of an element differed by 0.01 e in the median, and by about 0.3 e at most, in perchlorates, where our DFT code's match a calculation with all the electrons."}, "notes": ["Sites are numbered by element in the order of the structure's list, and are given only where an element's atoms differ by 0.05 e or more.", "A Bader charge is not an oxidation state: in a salt it's usually smaller, and in an alloy it also counts how the atoms share the space.", "Our own script averages the atoms' charges, and gives any maximum of the density on a bond between two like atoms of a non-metal or metalloid to those atoms.", "Electrons between the atoms, as in an electride, count as an atom's unless the density has a maximum there.", "The remaining notes are on the crystal's structure and ground state.", "r²SCAN puts the magnetic metals Cr, Fe and Co too low in energy beside many of their compounds, so one that has been made can seem unstable, most of all where that element is among its competing phases.", "r²SCAN can give a metal moments that are too large, or that the real one lacks, and can choose the wrong order."], "caution": "The crystal's structure or ground state is in some doubt; see the notes after the results.", "values": {"mean_charges_e": {"La": 1.28, "Fe": -0.07, "In": -0.31}, "charges_of_unlike_sites_e": {"In1": -0.42, "In2": -0.42, "In3": -0.42, "In4": -0.19}, "mean_basin_volumes_Å3": {"La": 23.8, "Fe": 16.4, "In": 26.4}}, "structure": {"cell": {"a": 6.745, "c": 12.462}, "sites": [["La", "4i", 0, 0.5, 0.1927], ["Fe", "1a", 0, 0, 0], ["Fe", "2e", 0, 0.5, 0.5], ["In", "2g", 0, 0, 0.2161], ["In", "2h", 0.5, 0.5, 0.1967], ["In", "4j", 0.2767, 0.2767, 0], ["In", "8r", 0.2508, 0.2508, 0.3826]], "relaxed_in": "r²SCAN", "starting_structure": "a guess, made by putting other elements into a known structure and scaling its cell"}, "ground_state": {"method": "r²SCAN", "program": "our DFT code", "energy_above_hull_meV_per_atom": 55, "magnetic_order": "antiferromagnetic"}, "notes_on_the_results": {"notes": ["The remaining notes are on the crystal's structure and ground state.", "In its magnetic order, a distortion shifts atoms by up to 0.01 Å, which is averaged out in the structure that is given."]}, "run_times": {"this_property": ["Our DFT code, r²SCAN single point with Bader charges (46 atoms, 98 k-points, spin-polarised): 3.6 min on 16 vCPUs (AMD EPYC)."]}}